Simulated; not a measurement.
{"formula": "C14H14Cu2I2N4", "space_group": "C2/c", "property": "orbital make-up of the electronic states", "method": {"name": "r²SCAN+rVV10, with Löwdin's projections of the states", "program": "our DFT code", "known_error": "In our tests on 61 crystals, our DFT code and VASP agreed within 0.05 eV on a centre and 1 point on a share nine times in ten, but another choice of orbitals often changes a share by 10 to 60% of itself, and typically moves a centre by 0.1 eV, or by 0.3 for an early metal's d and 0.7 for a metal's p."}, "notes": ["Our DFT code projects the states on free atoms' orbitals, made orthogonal by Löwdin's method, and our own script averages over energy, so counts and shares are approximate.", "A shell's centre is the mean energy of the middle 80% of its filled states, over all its element's atoms, and its marks are the means around their 10% and 90% points. Its count includes its share of the bonds, so a formally empty shell has one too.", "What a shell has below the lowest energy that is counted, as in the 2s bands of N, O and F, is left out, so its count can be short.", "Energies are from the valence-band top, and states are counted down to −12 eV. A shell may have gaps between its marks, so its centre is a mean and needn't be a level. Weight in a distant band can pull a mark far out, and the centre too.", "The shares of the highest filled and the lowest empty state are means over any states that are degenerate with them. Those within 0.3 eV can differ, since a flatter band nearby can outweigh that state.", "The rest of the states lies in shells that aren't named, such as most elements' outer s, or in no orbital, as between the atoms. Most metals' empty p shells aren't projected on, so their neighbours' counts and shares take in part of that weight.", "These states are calculated without spin–orbit coupling, which would split I 5p.", "The remaining notes are on the crystal's structure and ground state.", "r²SCAN binds monovalent Cu in halides too weakly against divalent Cu and the metal, by 0.3 to 0.5 eV for each Cu atom in our tests against measurement. So it makes the real CuCl, CuBr and CuI unstable, and halides with less Cu too stable.", "r²SCAN+rVV10 puts Cu's and Ag's filled d levels too high, so such a compound's gap is typically 0.6 to 1.1 eV too narrow, and can close."], "structure": {"cell": {"a": 18.891, "b": 8.818, "c": 10.481, "beta": 107.39}, "sites": [["Cu", "8f", 0.032, 0.1115, 0.4635], ["C", "8f", 0.0812, 0.3516, 0.3273], ["C", "8f", 0.0861, 0.4694, 0.2288], ["C", "8f", 0.1375, 0.3417, 0.4578], ["C", "8f", 0.1731, 0.2223, 0.6637], ["C", "8f", 0.2022, 0.4289, 0.4923], ["C", "8f", 0.2395, 0.3013, 0.7039], ["C", "8f", 0.2457, 0.0941, 0.3843], ["N", "8f", 0.0276, 0.2532, 0.3086], ["N", "8f", 0.1235, 0.2403, 0.5438], ["H", "8f", 0.0451, 0.4511, 0.1321], ["H", "8f", 0.0774, 0.4178, 0.7654], ["H", "8f", 0.141, 0.4688, 0.2146], ["H", "8f", 0.1577, 0.1419, 0.729], ["H", "8f", 0.1934, 0.0338, 0.3594], ["H", "8f", 0.2125, 0.5099, 0.4223], ["H", "8f", 0.221, 0.2186, 0.1985], ["I", "8f", 0.0836, 0.1607, 0.961]], "relaxed_in": "r²SCAN+rVV10", "starting_structure": "a measured one from the Crystallography Open Database"}, "values": {"filled_shells": {"Cu 3d": {"electrons_per_atom": 9.7, "centre_eV": -1.29, "lower_mark_eV": -3.3, "upper_mark_eV": -0.2}, "C 2p": {"electrons_per_atom": 2.6, "centre_eV": -6.21, "lower_mark_eV": -9.3, "upper_mark_eV": -3.1}, "N 2p": {"electrons_per_atom": 3.3, "centre_eV": -5.84, "lower_mark_eV": -9.9, "upper_mark_eV": -2.4}, "H 1s": {"electrons_per_atom": 0.6, "centre_eV": -6.74, "lower_mark_eV": -9.3, "upper_mark_eV": -4.6}, "I 5p": {"electrons_per_atom": 5.5, "centre_eV": -2.4, "lower_mark_eV": -3.8, "upper_mark_eV": -0.5}}, "shares_within_0.3_eV_of_the_valence_band_top_percent": {"Cu 3d": 63, "I 5p": 18, "N 2p": 9, "C 2p": 5, "H 1s": 1, "the rest": 5}, "shares_within_0.3_eV_of_the_conduction_band_bottom_percent": {"C 2p": 53, "N 2p": 33, "Cu 3d": 5, "H 1s": 2, "I 5p": 2, "the rest": 5}, "shares_of_the_highest_filled_state_percent": {"Cu 3d": 71, "N 2p": 13, "C 2p": 6, "I 5p": 3, "H 1s": 1, "the rest": 6}, "shares_of_the_lowest_empty_state_percent": {"C 2p": 56, "N 2p": 29, "Cu 3d": 5, "I 5p": 3, "H 1s": 2, "the rest": 6}}, "ground_state": {"method": "r²SCAN+rVV10", "program": "our DFT code", "energy_above_hull_meV_per_atom": 226, "magnetic_order": "none"}, "notes_on_the_results": {"notes": ["The remaining notes are on the crystal's structure and ground state.", "Its volume ends 5% smaller than in the measured structure from which it began. The calculation leaves out thermal and zero-point expansion."]}, "run_times": {"this_property": ["Our DFT code, r²SCAN+rVV10 single point with density of states (72 atoms, 48 k-points, 294-point k-mesh for the density of states): 2.1 min on 16 vCPUs (AMD EPYC)."]}}